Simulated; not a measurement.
{"formula": "Pr5C2Br9", "space_group": "P2_1/c", "property": "orbital make-up of the electronic states", "method": {"name": "r²SCAN+rVV10, with Löwdin's projections of the states", "program": "our DFT code", "known_error": "In our tests on 61 crystals, our DFT code and VASP agreed within 0.05 eV on a centre and 1 point on a share nine times in ten, but another choice of orbitals often changes a share by 10 to 60% of itself, and typically moves a centre by 0.1 eV, or by 0.3 for an early metal's d and 0.7 for a metal's p."}, "notes": ["Our DFT code projects the states on free atoms' orbitals, made orthogonal by Löwdin's method, and our own script averages over energy, so counts and shares are approximate.", "A shell's centre is the mean energy of the middle 80% of its filled states, over all its element's atoms, and its marks are the means around their 10% and 90% points. Its count includes its share of the bonds, so a formally empty shell has one too.", "Energies are from the valence-band top, and states are counted down to −17 eV. A shell may have gaps between its marks, so its centre is a mean and needn't be a level. Weight in a distant band can pull a mark far out, and the centre too.", "The shares of the highest filled and the lowest empty state are means over any states that are degenerate with them. Those within 0.3 eV can differ, since a flatter band nearby can outweigh that state.", "The rest of the states lies in shells that aren't named, such as most elements' outer s, or in no orbital, as between the atoms. Most metals' empty p shells aren't projected on, so their neighbours' counts and shares take in part of that weight.", "The d shell of Pr is wide enough to take in part of the neighbours' states, so its weight in the filled states can be too high.", "These states are calculated without spin–orbit coupling, which would split Br 4p.", "The remaining notes are on the crystal's structure and ground state.", "Pr is calculated as trivalent, with its 4f electrons held in the core, so their moment and levels are left out. Its PAW file is pslibrary's, regenerated with an added f projector that was set by agreement with VASP.", "The gap of a halide in r²SCAN+rVV10 is typically 25 to 35% too narrow, by our tests."], "structure": {"cell": {"a": 10.128, "b": 18.921, "c": 12.069, "beta": 124.05}, "sites": [["Pr", "4e", 0.1004, 0.2229, 0.229], ["Pr", "4e", 0.114, 0.0204, 0.2399], ["Pr", "4e", 0.1173, 0.6157, 0.1352], ["Pr", "4e", 0.3223, 0.5817, 0.5201], ["Pr", "4e", 0.3415, 0.7308, 0.9095], ["C", "4e", 0.0613, 0.6154, 0.3135], ["C", "4e", 0.1672, 0.6741, 0.3466], ["Br", "4e", 0.0624, 0.6355, 0.8445], ["Br", "4e", 0.1298, 0.2355, 0.4976], ["Br", "4e", 0.152, 0.0546, 0.0018], ["Br", "4e", 0.1809, 0.0284, 0.5125], ["Br", "4e", 0.3474, 0.7293, 0.1741], ["Br", "4e", 0.3737, 0.5879, 0.7874], ["Br", "4e", 0.377, 0.1246, 0.3509], ["Br", "4e", 0.3915, 0.1747, 0.9002], ["Br", "4e", 0.4066, 0.5331, 0.3335]], "relaxed_in": "r²SCAN+rVV10", "starting_structure": "a measured one from the Crystallography Open Database"}, "values": {"filled_shells": {"Pr 5d": {"electrons_per_atom": 1.8, "centre_eV": null, "lower_mark_eV": null, "upper_mark_eV": -0.2}, "C 2p": {"electrons_per_atom": 3.1, "centre_eV": -2.94, "lower_mark_eV": null, "upper_mark_eV": -0.3}, "Br 4p": {"electrons_per_atom": 5.4, "centre_eV": -3.99, "lower_mark_eV": -5.1, "upper_mark_eV": -2.9}}, "shares_within_0.3_eV_of_the_valence_band_top_percent": {"Pr 5d": 57, "C 2p": 33, "Br 4p": 7, "the rest": 2}, "shares_within_0.3_eV_of_the_conduction_band_bottom_percent": {"Pr 5d": 84, "Br 4p": 7, "C 2p": 1, "the rest": 8}, "shares_of_the_highest_filled_state_percent": {"Pr 5d": 57, "C 2p": 32, "Br 4p": 9, "the rest": 2}, "shares_of_the_lowest_empty_state_percent": {"Pr 5d": 82, "Br 4p": 7, "C 2p": 2, "the rest": 8}}, "ground_state": {"method": "r²SCAN+rVV10", "program": "our DFT code", "energy_above_hull_meV_per_atom": 4, "magnetic_order_without_4f_moments": "none"}, "notes_on_the_results": {"notes": ["Part of Pr 5d lies far down, among the s bands, which pull its lower mark down to −10.9 eV, and can pull its centre too, which comes out at −3.60 eV, so neither is given as a value.", "Part of C 2p lies far down, among the s bands, which pull its lower mark down to −7.6 eV, so that isn't given as a value."]}, "run_times": {"this_property": ["Our DFT code, r²SCAN+rVV10 single point with density of states (64 atoms, 3×3×3 k-mesh, 108-point k-mesh for the density of states): 7.9 min on 16 vCPUs (AMD EPYC)."]}}